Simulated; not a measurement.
{"formula": "Rb2PmBiS4", "space_group": "P2/m", "property": "electric field gradients and quadrupole couplings", "method": {"name": "r²SCAN+rVV10", "program": "our DFT code", "known_error": "In our tests on 74 crystals, 83 quadrupole couplings of various elements lay typically 10% from the measured ones, and within 25% four times in five, though small ones can be far off."}, "notes": ["The gradients are for atoms at rest. Vzz is the tensor's principal value of largest size. A coupling is the size of eQVzz/h, for the isotope's tabulated quadrupole moment Q (Stone, IAEA, INDC(NDS)-0833, 2021, and for Bi arXiv:2503.19488). A site's number counts its element's sites in the structure's order. The gradients are calculated with harder PAW data than usual, which can change the gradients at elements other than Bi by about a tenth.", "Spin–orbit coupling is left out, which can move the gradients at and beside Bi. In our tests it moved some heavy elements' by next to nothing, and Bi's in Bi₂Se₃ by over half.", "Any hyperfine field from the 4f moments of Pm is left out.", "The remaining notes are on the crystal's structure and ground state.", "Pm is calculated as trivalent, with its 4f electrons held in the core, so their moment and levels are left out. Its PAW file is pslibrary's, regenerated with an added f projector that was set by agreement with VASP.", "Without spin–orbit coupling, the gap in r²SCAN+rVV10 of a compound of Pb, Bi or Po can be far wider than the real one, as it is in PbTe and Bi₂Te₃.", "With spin–orbit coupling a gap in r²SCAN+rVV10 is usually too narrow, so it needn't be nearer the real one than the gap without.", "The ground state's values with spin–orbit coupling are our DFT code's without it, plus the changes that VASP finds in r²SCAN, since our DFT code can't add it with our PAW files that hold 4f electrons in the core."], "caution": "The crystal's structure or ground state is in some doubt; see the notes after the results.", "structure": {"cell": {"a": 7.204, "b": 4.146, "c": 7.987, "beta": 107.36}, "sites": [["Rb", "1a", 0, 0, 0], ["Rb", "1e", 0.5, 0.5, 0], ["Pm", "1f", 0, 0.5, 0.5], ["Bi", "1g", 0.5, 0, 0.5], ["S", "2m", 0.2323, 0, 0.6998], ["S", "2n", 0.2649, 0.5, 0.2985]], "relaxed_in": "r²SCAN+rVV10", "starting_structure": "a calculated one from the Alexandria database"}, "values": {"sites": {"Rb1": {"Vzz_1e21_V_per_m2": -5.34, "asymmetry": 0.04, "isotope": "87Rb", "quadrupole_coupling_size_MHz": 17.2, "highest_NQR_line_MHz": 8.62}, "Rb2": {"Vzz_1e21_V_per_m2": -5.88, "asymmetry": 0.01, "isotope": "87Rb", "quadrupole_coupling_size_MHz": 19.0, "highest_NQR_line_MHz": 9.49}, "Pm": {"Vzz_1e21_V_per_m2": null}, "Bi": {"Vzz_1e21_V_per_m2": 3.57, "asymmetry": 0.3, "Vzz_axis": "at 45° to its shortest bond (to S)", "isotope": "209Bi", "quadrupole_coupling_size_MHz": 36.5, "highest_NQR_line_MHz": 6.03}, "S1": {"Vzz_1e21_V_per_m2": 5.86, "asymmetry": 0.0, "isotope": "33S", "quadrupole_coupling_size_MHz": 9.83, "highest_NQR_line_MHz": 4.91}, "S2": {"Vzz_1e21_V_per_m2": -6.05, "asymmetry": 0.24, "isotope": "33S", "quadrupole_coupling_size_MHz": 10.1, "highest_NQR_line_MHz": 5.12}}}, "ground_state": {"method": "r²SCAN+rVV10", "program": "our DFT code", "energy_above_hull_meV_per_atom": 0, "magnetic_order_without_4f_moments": "none"}, "notes_on_the_results": {"notes": ["In 10²¹ V/m², Vzz comes out as +5.08 (asymmetry 0.05) at Pm. That isn't given as a value, since the 4f electrons are frozen as a round shell, which leaves out their own gradient.", "By Löwdin's projections, Bi's p orbital along the axis of Vzz holds 0.69 electrons, and the two across it 0.71 each on average. These counts move charge from anions to cations, so they compare only between sites with like neighbours, and to about 0.03 electron. In our tests an imbalance of under 0.2 electron followed the gradient poorly.", "The remaining notes are on the crystal's structure and ground state.", "The ground state's band edges weren't searched for again with spin–orbit coupling, so its gap with that may be too wide."]}, "run_times": {"this_property": ["Our DFT code, r²SCAN+rVV10 single point with electric field gradients (8 atoms, 168 k-points, 800 eV cutoff): 26 s on 4 vCPUs (AMD EPYC).", "Our DFT code, r²SCAN+rVV10 single point (8 atoms, 168 k-points): 15 s on 4 vCPUs (AMD EPYC).", "Together these used 2.7 vCPU-minutes."]}}